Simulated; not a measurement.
{"formula": "RbLi6NbO6", "space_group": "R-3m", "property": "refractive index and optical absorption", "method": {"name": "r²SCAN by independent particles, moved to HSE06's gap, without excitons, local fields, phonons or spin–orbit coupling", "program": "dft", "known_error": "In our tests on 54 crystals with direct gaps over 1.2 eV, it missed the refractive index measured below the gap by 3% on average, while Abbe numbers were about a quarter too high, and absorption near the edge was often only half the measured."}, "notes": ["The onsets share the error of HSE06's gap. In our tests on 35 oxides of early transition metals to which it gave over 4 eV, HSE06's gap was always wider than the measured one, mostly an edge of absorption, by 1.0 eV on average.", "The remaining notes are on the crystal's structure and ground state.", "In a wide-gap oxide of Ti, V, Nb, Ta, Mo or W, the gap in r²SCAN is typically 0 to 15% below the measured edge of absorption, by our tests."], "structure": {"cell": {"a": 8.239, "c": 7.247}, "sites": [["Rb", "3a", 0, 0, 0], ["Li", "18g", 0.3428, 0, 0.5], ["Nb", "3b", 0, 0, 0.5], ["O", "18h", 0.1186, 0.8814, 0.652]], "relaxed_in": "r²SCAN", "starting_structure": "a calculated one, made by putting other elements into a structure from the Materials Project or the Crystallography Open Database and relaxing it with the learned potential PET-OMat"}, "values": {"refractive_index_at_long_wavelengths": 1.84, "electronic_permittivity": 3.4, "refractive_index_at_589_nm": 1.88, "refractive_index_at_589_nm_by_polarisation": {"across c": 1.89, "along c": 1.85}, "birefringence_at_long_wavelengths": 0.042, "birefringence_at_589_nm": 0.045, "abbe_number": 35, "onset_of_direct_absorption_at_1_per_μm_eV": 5.68, "onset_above_band_gap_eV": 0.34, "onset_of_direct_absorption_at_10_per_μm_eV": 5.77, "direct_absorption_at_589_nm_per_μm": 0, "efficiency_of_an_ideal_solar_cell_0.5_μm_thick_by_direct_absorption_percent": 0.0}, "ground_state": {"method": "r²SCAN", "program": "dft", "energy_above_hull_meV_per_atom": 0, "magnetic_order": "none"}, "notes_on_the_results": {"notes": ["Every transition is moved up by 1.13 eV, which makes the least direct gap 5.54 eV, as in HSE06. The band gap in HSE06 is 5.33 eV, and without phonons nothing is absorbed between the two.", "The transition across r²SCAN's least direct gap, at Γ, is forbidden or nearly so: its Kane energy 2|p|²/m is under 0.01 eV. The first transition at that point whose mean Kane energy is 1 eV or more lies 0.25 eV higher.", "The polarisations' onsets lie close together: their spread, from where one reaches 1 per μm to where all do, is 0.05 eV.", "Up to 13 eV, the mean ε₂, smoothed by 0.1 eV, has peaks of 5.1 at 6.5 eV and 5.5 at 9.9 eV."]}, "run_times": {"this_property": ["HSE06 single point with band energies (14 atoms, 54 k-points, bands at 4 k-points): 13 s on 16 vCPUs (Intel Xeon).", "r²SCAN single point with independent-particle optics (14 atoms, 128 k-points, 78 bands, k·p interpolation between the k-points): 30 s on 4 vCPUs (AMD EPYC).", "r²SCAN single point with independent-particle optics (14 atoms, 128 k-points, 1 k-point for the optics, 27 empty bands): 9 s on 4 vCPUs (AMD EPYC).", "Together these used 6.1 vCPU-minutes."]}}